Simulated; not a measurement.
{"formula": "TlDyCdCl6", "space_group": "P-31c", "property": "orbital make-up of the electronic states", "method": {"name": "r²SCAN+rVV10, with Löwdin's projections of the states", "program": "our DFT code", "known_error": "In our tests on 61 crystals, our DFT code and VASP agreed within 0.05 eV on a centre and 1 point on a share nine times in ten, but another choice of orbitals often changes a share by 10 to 60% of itself, and typically moves a centre by 0.1 eV, or by 0.3 for an early metal's d and 0.7 for a metal's p."}, "notes": ["Our DFT code projects the states on free atoms' orbitals, made orthogonal by Löwdin's method, and our own script averages over energy, so counts and shares are approximate.", "A shell's centre is the mean energy of the middle 80% of its filled states, over all its element's atoms, and its marks are the means around their 10% and 90% points. Its count includes its share of the bonds, so a formally empty shell has one too.", "In our tests against measurement (in arXiv:1505.05245 and arXiv:2007.11150), r²SCAN put the d states of Zn and Cd 1.6 to 3.2 eV too high.", "Energies are from the valence-band top, and states are counted down to −17 eV. A shell may have gaps between its marks, so its centre is a mean and needn't be a level. Weight in a distant band can pull a mark far out, and the centre too.", "The shares of the highest filled and the lowest empty state are means over any states that are degenerate with them. Those within 0.3 eV can differ, since a flatter band nearby can outweigh that state.", "The d shell of Dy is wide enough to take in part of the neighbours' states, so its weight in the filled states can be too high.", "These states are calculated without spin–orbit coupling, which would split Tl 6p.", "The remaining notes are on the crystal's structure and ground state.", "Dy is calculated as trivalent, with its 4f electrons held in the core, so their moment and levels are left out. Its PAW file is pslibrary's, regenerated with an added f projector that was set by agreement with VASP.", "The gap in r²SCAN+rVV10 is usually too narrow, but the 4f levels that are left out, above all Pr's and Tb's, can really lie inside a wide gap, and make the real one narrower still.", "The ground state's values with spin–orbit coupling are our DFT code's without it, plus the changes that VASP finds in r²SCAN, since our DFT code can't add it with our PAW files that hold 4f electrons in the core."], "caution": "Some of these results are doubtful; see the notes after them.", "values": {"filled_shells": {"Tl 6s": {"electrons_per_atom": 2.0, "centre_eV": -2.61, "lower_mark_eV": -4.3, "upper_mark_eV": -0.2}, "Tl 6p": {"electrons_per_atom": 0.7, "centre_eV": null, "lower_mark_eV": null, "upper_mark_eV": -1.4}, "Dy 5d": {"electrons_per_atom": 1.6, "centre_eV": null, "lower_mark_eV": null, "upper_mark_eV": -1.5}, "Cd 4d": {"electrons_per_atom": 10.0, "centre_eV": -6.97, "lower_mark_eV": -7.1, "upper_mark_eV": -6.5}, "Cl 3p": {"electrons_per_atom": 5.5, "centre_eV": -1.89, "lower_mark_eV": -3.3, "upper_mark_eV": -0.9}}, "shares_within_0.3_eV_of_the_valence_band_top_percent": {"Cl 3p": 64, "Tl 6s": 32, "Dy 5d": 1, "Cd 4d": 1, "the rest": 2}, "shares_within_0.3_eV_of_the_conduction_band_bottom_percent": {"Dy 5d": 30, "Cl 3p": 9, "Tl 6p": 7, "the rest": 54}, "shares_of_the_highest_filled_state_percent": {"Cl 3p": 64, "Tl 6s": 34, "the rest": 2}, "shares_of_the_lowest_empty_state_percent": {"Dy 5d": 27, "Tl 6p": 13, "Cl 3p": 5, "the rest": 54}}, "structure": {"cell": {"a": 6.866, "c": 13.315}, "sites": [["Tl", "2b", 0, 0, 0], ["Dy", "2c", "1/3", "2/3", 0.25], ["Cd", "2d", "2/3", "1/3", 0.25], ["Cl", "12i", -0.0008, 0.3762, 0.136]], "relaxed_in": "r²SCAN+rVV10", "starting_structure": "a calculated one from the Alexandria database"}, "ground_state": {"method": "r²SCAN+rVV10", "program": "our DFT code", "energy_above_hull_meV_per_atom": 39, "magnetic_order_without_4f_moments": "none"}, "notes_on_the_results": {"notes": ["Part of Tl 6p lies far down, among the s bands, which pull its lower mark down to −14.2 eV, and can pull its centre too, which comes out at −5.01 eV, so neither is given as a value.", "Part of Dy 5d lies far down, among the s bands, which pull its lower mark down to −14.2 eV, and can pull its centre too, which comes out at −4.13 eV, so neither is given as a value.", "The rest of the states lies in shells that aren't named, such as most elements' outer s, or in no orbital, as between the atoms. At the conduction-band bottom it is so large that the named shells are a poor description. Most metals' empty p shells aren't projected on, so their neighbours' counts and shares take in part of that weight."]}, "run_times": {"this_property": ["Our DFT code, r²SCAN+rVV10 single point with density of states (18 atoms, 75 k-points, 500-point k-mesh for the density of states): 51 s on 16 vCPUs (Intel Xeon)."]}}